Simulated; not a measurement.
{"formula": "Mg2TlIn", "space_group": "R-3m", "property": "relaxed structure and formation energy", "method": {"name": "r²SCAN", "program": "our DFT code", "known_error": "On alloys and other crystals with few anions or none in our tests, it missed measured formation enthalpies by 0.05 eV per atom and volumes by 1.5% on average. Its competing phases and elements may have used any of our builds. Put on one zero, their energies agreed within 0.13 meV per atom in nine of ten, but about one magnetic run in fifty ended in another state."}, "notes": ["A learned potential took the relaxation's first steps, and DFT finished it. No distortion of lower symmetry was looked for, except any that an order of spins or orbitals brings, so the crystal may be unstable against one.", "The values with spin–orbit coupling rest on a further run, with no atom moved. All the others leave it out. In our tests on six compounds, our DFT code and VASP differed by 0.01 eV per atom on average in the coupling's effect on the formation energy.", "The hull is built from a list of measured and predicted phases of these elements, in the same method. Most of those were relaxed by a learned potential and then loosely by DFT, which in a few left the potential's cell as it was.", "Without spin–orbit coupling, which lowers free atoms of Tl, Pb, Bi and Po, the cohesive energy is too high.", "The states at the Fermi level are averaged over about 0.1 eV.", "The formation energy is relative to hcp Mg, hcp Tl and tetragonal In."], "caution": "Some of these results are doubtful; see the notes after them.", "values": {"formation_energy_eV_per_atom": -0.072, "energy_above_hull_meV_per_atom": 25, "cohesive_energy_eV_per_atom": 2.05, "band_gap_eV": 0.0, "states_at_fermi_level_per_eV_per_atom": 0.34, "unenhanced_sommerfeld_coefficient_mJ_per_K2_per_mol_of_atoms": 0.79, "density_g_per_cm3": 6.41, "volume_Å3_per_atom": 23.84, "magnetic_order": "none", "formation_energy_with_spin_orbit_eV_per_atom": -0.093, "band_gap_with_spin_orbit_eV": 0.0, "states_at_fermi_level_with_spin_orbit_per_eV_per_atom": 0.35, "dimensions_of_bonding": 3, "is_polar": false, "nearest_neighbours_Å": {"Mg–In": 3.07, "Mg–Tl": 3.07}, "neighbours": {"Mg": "3 In at 3.07 Å, 3 Tl at 3.07 Å and 6 Mg at 3.42 Å [cuboctahedron]", "Tl": "6 Mg at 3.07 Å and 6 Tl at 3.42 Å [cuboctahedron]", "In": "6 Mg at 3.07 Å and 6 In at 3.42 Å [cuboctahedron]"}, "lowest_mixture_of_other_formulas": [{"formula": "Mg2In", "space_group": "P-62m", "share_of_atoms": 0.75, "formation_energy_eV_per_atom": -0.13, "structure_is_from": "the Materials Project"}, {"formula": "Tl", "share_of_atoms": 0.25}], "energy_above_that_mixture_meV_per_atom": 25}, "structure": {"cell": {"a": 3.424, "c": 28.179}, "sites": [["Mg", "6c", 0, 0, 0.2499], ["Tl", "3a", 0, 0, 0], ["In", "3b", 0, 0, 0.5]], "relaxed_in": "r²SCAN", "before_relaxation": {"source": "a calculated one from the Alexandria database", "space_group": "R-3m", "cell": {"a": 3.411, "c": 29.11}, "sites": [["Mg", "6c", 0, 0, 0.2497], ["Tl", "3a", 0, 0, 0], ["In", "3b", 0, 0, 0.5]]}}, "notes_on_the_results": {"notes": ["Learned potentials relaxed some other structures of this formula and put them higher, and DFT didn't calculate them, so one may still be lower. The nearest is in space group Fm-3m, and is estimated to lie about 5 meV per atom higher.", "The relaxed crystal is itself among the listed phases, one from Alexandria.", "No lower state came from starting with parallel or opposed spins."]}, "run_times": {"relaxation_and_ground_state": ["The learned potential PET-MAD, first guess at the structure, which DFT may not use (4 atoms): 12 s on 4 vCPUs (AMD EPYC).", "Our DFT code, r²SCAN single point, 6 runs: from 3 s (4 atoms, 400 k-points, light settings) to 10 s (8 atoms, 200 k-points, spin-polarised, light settings) on 4 vCPUs (Intel Xeon), summing to 38 s.", "Our DFT code, r²SCAN single point, 2 runs (8 atoms, spin-polarised, light settings): 8 s (200 k-points) and 10 s (216 k-points) on 16 vCPUs (Intel Xeon).", "Our DFT code, r²SCAN relaxation (4 atoms, 432 k-points, 5 steps): 12 s on 4 vCPUs (Intel Xeon).", "Our DFT code, r²SCAN relaxation (4 atoms, 2,700 k-points, 5 steps): 12 s on 16 vCPUs (Intel Xeon).", "Our DFT code, r²SCAN single point with band energies (4 atoms, 578 k-points, bands at 267 k-points): 15 s on 4 vCPUs (Intel Xeon).", "Our DFT code, r²SCAN single point with density of states (4 atoms, 1,568 k-points): 16 s on 4 vCPUs (Intel Xeon).", "Our DFT code, r²SCAN+SOC single point with density of states (4 atoms, 1,568 k-points): 12 s on 16 vCPUs (Intel Xeon).", "Together these used 17 vCPU-minutes."]}}